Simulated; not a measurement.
{"formula": "SrInAs", "space_group": "Pnma", "property": "orbital make-up of the electronic states", "method": {"name": "r²SCAN+rVV10, with Löwdin's projections of the states", "program": "our DFT code", "known_error": "In our tests on 61 crystals, our DFT code and VASP agreed within 0.05 eV on a centre and 1 point on a share nine times in ten, but another choice of orbitals often changes a share by 10 to 60% of itself, and typically moves a centre by 0.1 eV, or by 0.3 for an early metal's d and 0.7 for a metal's p."}, "notes": ["Our DFT code projects the states on free atoms' orbitals, made orthogonal by Löwdin's method, and our own script averages over energy, so counts and shares are approximate.", "A shell's centre is the mean energy of the middle 80% of its filled states, over all its element's atoms, and its marks are the means around their 10% and 90% points. Its count includes its share of the bonds, so a formally empty shell has one too.", "Energies are from the Fermi level, and states are counted down to −17 eV. A shell may have gaps between its marks, so its centre is a mean and needn't be a level. Weight in a distant band can pull a mark far out, and the centre too.", "Densities of states are of both spins, and are converged to about 5%, except beside narrow peaks and in dips. Those at the Fermi level are averaged over about 0.1 eV, so beside a steep edge they take in its tail.", "The rest of the states lies in shells that aren't named, such as most elements' outer s, or in no orbital, as between the atoms. Most metals' empty p shells aren't projected on, so their neighbours' counts and shares take in part of that weight.", "The empty d shell of Sr is projected on for the shares, and not for the counts.", "The d shell of Sr is wide enough to take in part of the neighbours' states, so its weight at the Fermi level can be too high.", "These states are calculated without spin–orbit coupling, which would split In 5p."], "values": {"filled_shells": {"In 5s": {"electrons_per_atom": 1.1, "centre_eV": -6.69, "lower_mark_eV": -10.4, "upper_mark_eV": -3.0}, "In 5p": {"electrons_per_atom": 2.2, "centre_eV": null, "lower_mark_eV": null, "upper_mark_eV": -1.5}, "As 4s": {"electrons_per_atom": 1.6, "centre_eV": -11.13, "lower_mark_eV": -11.7, "upper_mark_eV": -7.8}, "As 4p": {"electrons_per_atom": 4.3, "centre_eV": -2.82, "lower_mark_eV": -5.2, "upper_mark_eV": -1.7}}, "states_at_the_fermi_level_per_eV_per_atom": 0.14, "mean_states_per_eV_per_atom_in_ranges_from_the_fermi_level": {"−1.5 to 0 eV": 0.14, "−0.3 to 0 eV": 0.09, "0 to 0.3 eV": 0.18, "0 to 1.5 eV": 0.46}, "shares_at_the_fermi_level_percent": {"In 5p": 38, "Sr 4d": 23, "As 4p": 18, "In 5s": 7, "As 4s": 6, "the rest": 7}, "states_at_the_fermi_level_per_eV_per_atom_of_its_element": {"Sr 4d": 0.093, "In 5s": 0.03, "In 5p": 0.15, "As 4s": 0.026, "As 4p": 0.074}}, "structure": {"cell": {"a": 7.636, "b": 4.829, "c": 9.417}, "sites": [["Sr", "4c", 0.134, 0.25, 0.1635], ["In", "4c", 0.4894, 0.25, 0.9233], ["As", "4c", 0.1481, 0.25, 0.8291]], "relaxed_in": "r²SCAN+rVV10", "starting_structure": "a calculated one from the Alexandria database"}, "ground_state": {"method": "r²SCAN+rVV10", "program": "our DFT code", "energy_above_hull_meV_per_atom": 13, "magnetic_order": "none"}, "notes_on_the_results": {"notes": ["Part of In 5p lies far down, among the s bands, which pull its lower mark down to −9.9 eV, and can pull its centre too, which comes out at −4.01 eV, so neither is given as a value.", "Within 1.5 eV of the Fermi level the density of states, per eV and atom and averaged over about 0.1 eV, is highest (0.69) at +0.70 eV. Within 1.5 eV of the Fermi level it is lowest (0.082) at −0.40 eV."]}, "run_times": {"this_property": ["Our DFT code, r²SCAN+rVV10 single point with density of states, 2 runs (12 atoms, 160 k-points, 882-point k-mesh for the density of states): 44 to 46 s each on 16 vCPUs (AMD EPYC).", "Of these, the runs added for the analysis of the shells (methods run: r²SCAN+rVV10) used 12 vCPU-minutes.", "Of these, the runs added for the analysis of the Fermi level (methods run: r²SCAN+rVV10) used 12 vCPU-minutes.", "A calculation may also rest on runs that weren't added for it."]}}